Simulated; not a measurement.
{"formula": "La3Pt5", "space_group": "C2/m", "property": "electric field gradients and quadrupole couplings", "method": {"name": "r²SCAN", "program": "dft", "known_error": "These runs use's own PAW data, which differ from the ground state's."}, "notes": ["The gradients are for atoms at rest. Vzz is the tensor's principal value of largest size. A coupling is the size of eQVzz/h, for the isotope's tabulated quadrupole moment Q (Stone, IAEA, INDC(NDS)-0833, 2021). A site's number counts its element's sites in the structure's order.", "Spin–orbit coupling is left out, which can move the gradients at and beside Pt. In our tests it moved some heavy elements' by next to nothing, and Bi's in Bi₂Se₃ by over half."], "caution": "Some of these results are doubtful; see the notes after them.", "structure": {"cell": {"a": 7.086, "b": 15.491, "c": 7.013, "beta": 109.12}, "sites": [["La", "4g", 0, 0.1601, 0], ["La", "4h", 0, 0.2721, 0.5], ["La", "4i", 0.4229, 0, 0.2252], ["Pt", "4i", 0.1309, 0, 0.805], ["Pt", "8j", 0.1462, 0.3421, 0.1733], ["Pt", "8j", 0.1818, 0.0926, 0.4521]], "relaxed_in": "r²SCAN", "starting_structure": "a calculated one from the Alexandria database"}, "values": {"sites": {"La1": {"Vzz_1e21_V_per_m2": 11.8, "asymmetry": 0.48, "isotope": "139La", "quadrupole_coupling_size_MHz": 58.7, "highest_NQR_line_MHz": 12.3}, "La2": {"Vzz_1e21_V_per_m2": -7.94, "asymmetry": 0.98, "isotope": "139La", "quadrupole_coupling_size_MHz": 39.6, "highest_NQR_line_MHz": 7.61}, "La3": {"Vzz_1e21_V_per_m2": -7.85, "asymmetry": 0.16, "isotope": "139La", "quadrupole_coupling_size_MHz": 39.1, "highest_NQR_line_MHz": 8.35}, "Pt1": {"Vzz_1e21_V_per_m2": 14.4, "asymmetry": 0.3, "Vzz_axis": "along c"}, "Pt2": {"Vzz_1e21_V_per_m2": -33.2, "asymmetry": 0.91, "Vzz_axis": "at 17° to its shortest bond (to Pt)"}, "Pt3": {"Vzz_1e21_V_per_m2": -17.4, "asymmetry": 0.31, "Vzz_axis": "towards a neighbouring Pt"}}}, "ground_state": {"method": "r²SCAN", "program": "dft", "energy_above_hull_meV_per_atom": 94, "magnetic_order": "none"}, "notes_on_the_results": {"notes": ["By Löwdin's projections in the DFT code, Pt1's d orbitals hold 9.06 electrons, and dxy + dx²−y² − (dxz + dyz)/2 − dz² is −0.03, with z along the axis of Vzz; Pt2's d orbitals hold 9.03 electrons, and dxy + dx²−y² − (dxz + dyz)/2 − dz² is +0.08, with z along the axis of Vzz; Pt3's d orbitals hold 9.03 electrons, and dxy + dx²−y² − (dxz + dyz)/2 − dz² is +0.07, with z along the axis of Vzz. These counts move charge from anions to cations, so they compare only between sites with like neighbours, and to about 0.03 electron. A positive imbalance makes Vzz more positive, but uneven p orbitals, which aren't counted, often outweigh it.", "The gradient at Pt1, Pt2 and Pt3 is what is left of large parts that cancel.", "At La1, La2 and La3, a coarser mesh of k-points may change the gradient by up to a quarter, or by 0.04 × 10²¹ V/m² where it is small.", "We haven't compared a gradient at Pt1, Pt2 and Pt3 with measurement, so the known error doesn't cover it.", "Where the asymmetry is near 1, Vzz's sign and axis say little."]}, "run_times": {"this_property": ["r²SCAN single point with electric field gradients (16 atoms, 576 k-points): 57 s on 16 vCPUs (Intel Xeon).", "r²SCAN single point with electric field gradients on a coarser k-mesh as a check (16 atoms, 270 k-points): 96 s on 4 vCPUs (Intel Xeon).", "r²SCAN single point (16 atoms, 270 k-points): 77 s on 16 vCPUs (Intel Xeon).", "Together these used 42 vCPU-minutes."]}}